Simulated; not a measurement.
{"series": "Core levels after adsorption of AlCl3 on bare Al₂O₃", "what_changes": "its form and face", "about": "These values are gathered from the members' own records, and the series may have further members that aren't given here. A pair of members is compared in the methods that have both. The methods disagree on it if two put it in opposite orders, each by more than any stated margin, and it's otherwise too close to tell if one is within that margin. Signs are counted likewise. A percentage is null where the mean size is within the margin. Agreement between methods doesn't show that they're right.", "quantities": [{"quantity": "Al 2p3/2 binding energy from the clean face's vacuum level, in eV", "methods_and_checks": ["Plane-wave PAW DFT in VASP 6.6.1, as the difference of total energies with and without a core hole, corrected on a surface for the hole's periodic images. Each functional takes the same structure, which r²SCAN+rVV10 in our DFT code relaxed, mostly from a learned potential's proposal. Each element's binding energies are tied to one measured line, so the functionals' agreement on their size shows little, and it's their changes between members that test them. The runs have a frozen core, and on our test molecules r²SCAN's 2p shifts of Al, Si, P and S were on average 6 to 7% larger than all-electron PySCF's, by up to 0.6 eV, and some metals' were off by as large a share or more. A small shift whose initial- and final-state parts nearly cancel can be off by a larger one. A member with unlike atoms of an element gives the sort that its note names. Unless the quantity names an element, that atom can be of another element from one member to the next, as the one that binds comes first. Outside metals each face has its own zero, its vacuum level, so a change of binding energy between faces includes that of their potentials, and spectra wouldn't show it as it stands. Members can differ in their site and coverage, and their own records have the known errors."], "members": [{"member": "bare α-Al₂O₃(0001)", "note": "2p3/2 of Al in AlCl3, bonded to 3 Cl, and to 3 O of the surface; its sort is unchecked against measurements", "r²SCAN": 80.69, "HSE06": 80.63, "PBEsol": 80.37}, {"member": "bare amorphous Al₂O₃", "note": "2p3/2 of Al in AlCl3, bonded to 3 Cl, and to 2 O of the surface; its own record has a doubt; its sort is unchecked against measurements", "r²SCAN": 81.17, "HSE06": 81.15, "PBEsol": 80.86}], "agreement": {"margin": 0.1, "all methods": {"on_each_member's_sign": {"agree": 2, "disagree": 0}, "on_each_pair's_order": {"agree": 1, "disagree": 0}}, "HSE06 against r²SCAN": {"on_each_member's_sign": {"agree": 2, "disagree": 0}, "on_each_pair's_order": {"agree": 1, "disagree": 0}, "mean_difference": -0.04, "mean_absolute_difference_as_percent_of_the_mean_size": 0.0, "mean_absolute_difference_in_changes_between_members_as_percent_of_their_mean_size": 8.3}, "PBEsol against r²SCAN": {"on_each_member's_sign": {"agree": 2, "disagree": 0}, "on_each_pair's_order": {"agree": 1, "disagree": 0}, "mean_difference": -0.315, "mean_absolute_difference_as_percent_of_the_mean_size": 0.4, "mean_absolute_difference_in_changes_between_members_as_percent_of_their_mean_size": 2.1}}}, {"quantity": "shift from free AlCl3's Al bonded to 3 Cl, in eV", "methods_and_checks": ["Plane-wave PAW DFT in VASP 6.6.1, as the difference of total energies with and without a core hole, corrected on a surface for the hole's periodic images. Each functional takes the same structure, which r²SCAN+rVV10 in our DFT code relaxed, mostly from a learned potential's proposal. Each element's binding energies are tied to one measured line, so the functionals' agreement on their size shows little, and it's their changes between members that test them. The runs have a frozen core, and on our test molecules r²SCAN's 2p shifts of Al, Si, P and S were on average 6 to 7% larger than all-electron PySCF's, by up to 0.6 eV, and some metals' were off by as large a share or more. A small shift whose initial- and final-state parts nearly cancel can be off by a larger one. A member with unlike atoms of an element gives the sort that its note names. Unless the quantity names an element, that atom can be of another element from one member to the next, as the one that binds comes first. Outside metals each face has its own zero, its vacuum level, so a change of binding energy between faces includes that of their potentials, and spectra wouldn't show it as it stands. Members can differ in their site and coverage, and their own records have the known errors."], "members": [{"member": "bare α-Al₂O₃(0001)", "note": "2p3/2 of Al in AlCl3, bonded to 3 Cl, and to 3 O of the surface; counted from free AlCl3's Al bonded to 3 Cl; its sort is unchecked against measurements", "r²SCAN": -1.95, "HSE06": -2.01, "PBEsol": -2.03}, {"member": "bare amorphous Al₂O₃", "note": "2p3/2 of Al in AlCl3, bonded to 3 Cl, and to 2 O of the surface; counted from free AlCl3's Al bonded to 3 Cl; its own record has a doubt; its sort is unchecked against measurements", "r²SCAN": -1.47, "HSE06": -1.49, "PBEsol": -1.55}], "agreement": {"margin": 0.1, "all methods": {"on_each_member's_sign": {"agree": 2, "disagree": 0}, "on_each_pair's_order": {"agree": 1, "disagree": 0}}, "HSE06 against r²SCAN": {"on_each_member's_sign": {"agree": 2, "disagree": 0}, "on_each_pair's_order": {"agree": 1, "disagree": 0}, "mean_difference": -0.04, "mean_absolute_difference_as_percent_of_the_mean_size": 2.3, "mean_absolute_difference_in_changes_between_members_as_percent_of_their_mean_size": 8.3}, "PBEsol against r²SCAN": {"on_each_member's_sign": {"agree": 2, "disagree": 0}, "on_each_pair's_order": {"agree": 1, "disagree": 0}, "mean_difference": -0.08, "mean_absolute_difference_as_percent_of_the_mean_size": 4.7, "mean_absolute_difference_in_changes_between_members_as_percent_of_their_mean_size": 0.0}}}, {"quantity": "Cl 2p3/2 binding energy from the clean face's vacuum level, in eV", "methods_and_checks": ["Plane-wave PAW DFT in VASP 6.6.1, as the difference of total energies with and without a core hole, corrected on a surface for the hole's periodic images. Each functional takes the same structure, which r²SCAN+rVV10 in our DFT code relaxed, mostly from a learned potential's proposal. Each element's binding energies are tied to one measured line, so the functionals' agreement on their size shows little, and it's their changes between members that test them. The runs have a frozen core, and on our test molecules r²SCAN's 2p shifts of Al, Si, P and S were on average 6 to 7% larger than all-electron PySCF's, by up to 0.6 eV, and some metals' were off by as large a share or more. A small shift whose initial- and final-state parts nearly cancel can be off by a larger one. A member with unlike atoms of an element gives the sort that its note names. Unless the quantity names an element, that atom can be of another element from one member to the next, as the one that binds comes first. Outside metals each face has its own zero, its vacuum level, so a change of binding energy between faces includes that of their potentials, and spectra wouldn't show it as it stands. Members can differ in their site and coverage, and their own records have the known errors."], "members": [{"member": "bare α-Al₂O₃(0001)", "note": "2p3/2 of Cl in AlCl3, bonded to Al, and to Al of the surface; its sort is unchecked against measurements", "r²SCAN": 204.99, "HSE06": 204.96, "PBEsol": 204.99}, {"member": "bare amorphous Al₂O₃", "note": "2p3/2 of Cl in AlCl3, bonded to Al, and to Al of the surface; the mean of 1 at 205.50 and 1 at 205.97 in r²SCAN; its own record has a doubt; its sort is unchecked against measurements", "r²SCAN": 205.74, "HSE06": 205.74, "PBEsol": 205.69}], "agreement": {"margin": 0.1, "all methods": {"on_each_member's_sign": {"agree": 2, "disagree": 0}, "on_each_pair's_order": {"agree": 1, "disagree": 0}}, "HSE06 against r²SCAN": {"on_each_member's_sign": {"agree": 2, "disagree": 0}, "on_each_pair's_order": {"agree": 1, "disagree": 0}, "mean_difference": -0.015, "mean_absolute_difference_as_percent_of_the_mean_size": 0.0, "mean_absolute_difference_in_changes_between_members_as_percent_of_their_mean_size": 4.0}, "PBEsol against r²SCAN": {"on_each_member's_sign": {"agree": 2, "disagree": 0}, "on_each_pair's_order": {"agree": 1, "disagree": 0}, "mean_difference": -0.025, "mean_absolute_difference_as_percent_of_the_mean_size": 0.0, "mean_absolute_difference_in_changes_between_members_as_percent_of_their_mean_size": 6.7}}}, {"quantity": "shift from free AlCl3's Cl bonded to Al, in eV", "methods_and_checks": ["Plane-wave PAW DFT in VASP 6.6.1, as the difference of total energies with and without a core hole, corrected on a surface for the hole's periodic images. Each functional takes the same structure, which r²SCAN+rVV10 in our DFT code relaxed, mostly from a learned potential's proposal. Each element's binding energies are tied to one measured line, so the functionals' agreement on their size shows little, and it's their changes between members that test them. The runs have a frozen core, and on our test molecules r²SCAN's 2p shifts of Al, Si, P and S were on average 6 to 7% larger than all-electron PySCF's, by up to 0.6 eV, and some metals' were off by as large a share or more. A small shift whose initial- and final-state parts nearly cancel can be off by a larger one. A member with unlike atoms of an element gives the sort that its note names. Unless the quantity names an element, that atom can be of another element from one member to the next, as the one that binds comes first. Outside metals each face has its own zero, its vacuum level, so a change of binding energy between faces includes that of their potentials, and spectra wouldn't show it as it stands. Members can differ in their site and coverage, and their own records have the known errors."], "members": [{"member": "bare α-Al₂O₃(0001)", "note": "2p3/2 of Cl in AlCl3, bonded to Al, and to Al of the surface; counted from free AlCl3's Cl bonded to Al; its sort is unchecked against measurements", "r²SCAN": -1.44, "HSE06": -1.47, "PBEsol": -1.45}, {"member": "bare amorphous Al₂O₃", "note": "2p3/2 of Cl in AlCl3, bonded to Al, and to Al of the surface; the mean of 1 at -0.93 and 1 at -0.46 in r²SCAN; counted from free AlCl3's Cl bonded to Al; its own record has a doubt; its sort is unchecked against measurements", "r²SCAN": -0.69, "HSE06": -0.69, "PBEsol": -0.75}], "agreement": {"margin": 0.1, "all methods": {"on_each_member's_sign": {"agree": 2, "disagree": 0}, "on_each_pair's_order": {"agree": 1, "disagree": 0}}, "HSE06 against r²SCAN": {"on_each_member's_sign": {"agree": 2, "disagree": 0}, "on_each_pair's_order": {"agree": 1, "disagree": 0}, "mean_difference": -0.015, "mean_absolute_difference_as_percent_of_the_mean_size": 1.4, "mean_absolute_difference_in_changes_between_members_as_percent_of_their_mean_size": 4.0}, "PBEsol against r²SCAN": {"on_each_member's_sign": {"agree": 2, "disagree": 0}, "on_each_pair's_order": {"agree": 1, "disagree": 0}, "mean_difference": -0.035, "mean_absolute_difference_as_percent_of_the_mean_size": 3.3, "mean_absolute_difference_in_changes_between_members_as_percent_of_their_mean_size": 6.7}}}, {"quantity": "shift from the substrate's own line, of a surface atom that the species has changed, in eV", "methods_and_checks": ["Plane-wave PAW DFT in VASP 6.6.1, as the difference of total energies with and without a core hole, corrected on a surface for the hole's periodic images. Each functional takes the same structure, which r²SCAN+rVV10 in our DFT code relaxed, mostly from a learned potential's proposal. Each element's binding energies are tied to one measured line, so the functionals' agreement on their size shows little, and it's their changes between members that test them. The runs have a frozen core, and on our test molecules r²SCAN's 2p shifts of Al, Si, P and S were on average 6 to 7% larger than all-electron PySCF's, by up to 0.6 eV, and some metals' were off by as large a share or more. A small shift whose initial- and final-state parts nearly cancel can be off by a larger one. A member with unlike atoms of an element gives the sort that its note names. Unless the quantity names an element, that atom can be of another element from one member to the next, as the one that binds comes first. Outside metals each face has its own zero, its vacuum level, so a change of binding energy between faces includes that of their potentials, and spectra wouldn't show it as it stands. Members can differ in their site and coverage, and their own records have the known errors."], "members": [{"member": "bare α-Al₂O₃(0001)", "note": "1s of surface O bonded to 3 Al, and to Al of the species; its sort is unchecked against measurements", "r²SCAN": 1.19, "HSE06": 1.21, "PBEsol": 1.15}, {"member": "bare amorphous Al₂O₃", "note": "1s of surface O bonded to 2 Al, and to Al of the species; the mean of 1 at 0.35 and 1 at 0.56 in r²SCAN; its own record has a doubt; its sort is unchecked against measurements", "r²SCAN": 0.45, "HSE06": 0.48, "PBEsol": 0.47}], "agreement": {"margin": 0.1, "all methods": {"on_each_member's_sign": {"agree": 2, "disagree": 0}, "on_each_pair's_order": {"agree": 1, "disagree": 0}}, "HSE06 against r²SCAN": {"on_each_member's_sign": {"agree": 2, "disagree": 0}, "on_each_pair's_order": {"agree": 1, "disagree": 0}, "mean_difference": 0.025, "mean_absolute_difference_as_percent_of_the_mean_size": 3.0, "mean_absolute_difference_in_changes_between_members_as_percent_of_their_mean_size": 1.4}, "PBEsol against r²SCAN": {"on_each_member's_sign": {"agree": 2, "disagree": 0}, "on_each_pair's_order": {"agree": 1, "disagree": 0}, "mean_difference": -0.01, "mean_absolute_difference_as_percent_of_the_mean_size": 3.7, "mean_absolute_difference_in_changes_between_members_as_percent_of_their_mean_size": 8.1}}}]}